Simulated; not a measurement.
{"formula": "Sr2Au3P", "space_group": "Fmmm", "property": "plasma frequency and Fermi velocity", "method": {"name": "r²SCAN", "program": "The DFT code and BoltzTraP2 26.3.1", "known_error": "In our tests on 28 metals, its plasma frequencies missed the measured ones by 13% in the median and were mostly too high, most of all in the magnets Fe and FeSn, at 1.7 and 2.6 times the measured."}, "notes": ["BoltzTraP2 interpolated the bands from 861 irreducible k-points. The sums over the Fermi surface are at 300 K, without spin–orbit coupling. The plasma frequency is Drude's, unscreened. All electrons are taken to have one mean free path λ, which isn't calculated. Correlations that make electrons heavier are left out."], "structure": {"cell": {"a": 8.15, "b": 9.074, "c": 15.831}, "sites": [["Sr", "8f", 0.25, 0.25, 0.25], ["Sr", "8g", 0.2356, 0, 0], ["Au", "8i", 0, 0, 0.1744], ["Au", "16m", 0, 0.2341, 0.4127], ["P", "8i", 0, 0, 0.334]], "relaxed_in": "r²SCAN", "starting_structure": "a calculated one from the Alexandria database"}, "values": {"plasma_frequency_eV": 3.18, "rms_fermi_velocity_1e5_m_per_s": 5.07, "resistivity_times_mean_free_path_1e-16_ohm_m2": 30.3, "lowest_plasma_frequency_eV": 1.26, "highest_plasma_frequency_eV": 3.9, "resistivity_times_mean_free_path_along_best_axis_1e-16_ohm_m2": 20.4, "resistivity_times_mean_free_path_along_worst_axis_1e-16_ohm_m2": 107}, "ground_state": {"method": "r²SCAN", "program": "dft", "energy_above_hull_meV_per_atom": 42, "magnetic_order": "none"}, "notes_on_the_results": {"notes": ["The plasma frequency is 3.90 eV along c, 3.68 along b and 1.26 along a, with a root mean square of 3.18. On their own k-mesh, these sums have 0.37 states per eV and atom at the Fermi level.", "The resistivity times λ is 20.4 × 10⁻¹⁶ Ω m² along c, 24.7 along b and 107 along a, with a harmonic mean of 30.3."]}, "run_times": {"this_property": ["r²SCAN single point with band energies, 7 runs (12 atoms, 189 k-points): from 13 s (bands at 54 k-points) to 35 s (bands at 861 k-points) on 16 vCPUs (AMD EPYC), summing to 3.2 min.", "BoltzTraP2, band interpolation and Boltzmann transport, 4 runs (12 atoms, 4 bands): from 4 s (54 irreducible k-points) to 7 s (861 irreducible k-points) on 4 vCPUs (AMD EPYC), summing to 21 s.", "Together these used 52 vCPU-minutes."]}}